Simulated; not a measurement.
{"formula": "C26H31NO3", "space_group": "P1", "property": "spin–orbit splittings at the band edges", "method": {"name": "r²SCAN with spin–orbit coupling", "program": "dft", "known_error": "In our tests on 11 semiconductors with no atom heavier than tellurium, r²SCAN's split-off energies were typically 5% under the measured ones (in Carrier and Wei, arXiv:cond-mat/0403409), while its gaps are usually too narrow, and its spin splittings have had only one test against measurement (Sakano et al., arXiv:1205.3005)."}, "notes": ["The bands, and so the gap, were made self-consistent with spin–orbit coupling, with no atom moved.", "Coordinates of k are in the reciprocal axes of the conventional cell.", "The remaining notes are on the crystal's structure and ground state.", "In a crystal of molecules, the gap in r²SCAN+rVV10 was typically 35 to 45% narrower than by G₀W₀ in our tests."], "values": {"r²SCAN_gap_without_the_coupling_eV": 4.32, "r²SCAN_gap_with_the_coupling_eV": 4.32, "valence_top_at": "near k = (0.48, −0.33, 0.21)", "conduction_bottom_at": "zone-boundary point k = (0.5, 0, −0.5)", "valence_spin_splitting_meV": 1, "conduction_spin_splitting_meV": 0, "conduction_spin_splitting_coefficient_α_eV_Å": "under 0.05"}, "structure": {"cell": {"a": 5.667, "b": 8.793, "c": 11.271, "alpha": 109.18, "beta": 93.99, "gamma": 100.91}, "sites": [["C", "1a", 0, 0, 0], ["C", "1a", -0.0008, 0.0476, 0.4042], ["C", "1a", -0.0009, 0.5068, 0.5205], ["C", "1a", 0.0467, 0.882, 0.8759], ["C", "1a", 0.0487, 0.6366, 0.4573], ["C", "1a", 0.0513, 0.5856, 0.6644], ["C", "1a", 0.0979, 0.1161, 0.532], ["C", "1a", 0.1804, 0.3764, 0.0123], ["C", "1a", 0.2338, 0.1312, 0.0689], ["C", "1a", 0.2499, 0.4937, 0.9563], ["C", "1a", 0.3034, 0.2499, 0.0004], ["C", "1a", 0.4428, 0.4851, 0.8862], ["C", "1a", 0.4904, 0.2385, 0.9258], ["C", "1a", 0.5605, 0.356, 0.8693], ["C", "1a", 0.6045, 0.37, 0.3628], ["C", "1a", 0.613, 0.9558, 0.4628], ["C", "1a", 0.6228, 0.5496, 0.5969], ["C", "1a", 0.6389, 0.8852, 0.2323], ["C", "1a", 0.6671, 0.5032, 0.3034], ["C", "1a", 0.712, 0.0211, 0.5903], ["C", "1a", 0.7281, 0.4227, 0.4993], ["C", "1a", 0.755, 0.9669, 0.3684], ["C", "1a", 0.8137, 0.7813, 0.7895], ["C", "1a", 0.9141, 0.9076, 0.0862], ["C", "1a", 0.9415, 0.5652, 0.3176], ["C", "1a", 0.9557, 0.1026, 0.6254], ["H", "1a", 0.0226, 0.4613, 0.2697], ["H", "1a", 0.0346, 0.1565, 0.7248], ["H", "1a", 0.0312, 0.385, 0.0677], ["H", "1a", 0.0749, 0.494, 0.7082], ["H", "1a", 0.1133, 0.058, 0.3325], ["H", "1a", 0.1061, 0.4144, 0.4847], ["H", "1a", 0.1611, 0.8035, 0.8952], ["H", "1a", 0.1513, 0.9525, 0.8253], ["H", "1a", 0.1559, 0.5934, 0.9704], ["H", "1a", 0.2116, 0.6871, 0.6975], ["H", "1a", 0.2028, 0.2005, 0.1645], ["H", "1a", 0.2449, 0.6843, 0.4693], ["H", "1a", 0.2878, 0.1795, 0.5588], ["H", "1a", 0.3807, 0.0695, 0.0786], ["H", "1a", 0.4076, 0.3335, 0.3598], ["H", "1a", 0.4217, 0.8963, 0.4357], ["H", "1a", 0.4463, 0.8865, 0.2229], ["H", "1a", 0.4996, 0.5797, 0.8457], ["H", "1a", 0.4745, 0.4911, 0.6354], ["H", "1a", 0.5811, 0.137, 0.9122], ["H", "1a", 0.5548, 0.6345, 0.5581], ["H", "1a", 0.5865, 0.608, 0.3495], ["H", "1a", 0.588, 0.4543, 0.2034], ["H", "1a", 0.5991, 0.0088, 0.662], ["H", "1a", 0.6562, 0.7569, 0.1952], ["H", "1a", 0.6615, 0.2594, 0.3056], ["H", "1a", 0.7094, 0.3476, 0.8136], ["H", "1a", 0.7134, 0.313, 0.5267], ["H", "1a", 0.8599, 0.0624, 0.9822], ["H", "1a", 0.9867, 0.6561, 0.2711], ["H", "1a", 0.9713, 0.7422, 0.5057], ["O", "1a", 0.6193, 0.8255, 0.8028], ["O", "1a", 0.7409, 0.9683, 0.15], ["O", "1a", 0.9965, 0.7966, 0.101], ["N", "1a", 0.8289, 0.643, 0.6962]], "relaxed_in": "r²SCAN+rVV10", "starting_structure": "a measured one from the Crystallography Open Database"}, "ground_state": {"method": "r²SCAN+rVV10", "program": "dft", "energy_above_hull_meV_per_atom": 128, "magnetic_order": "none"}, "notes_on_the_results": {"notes": ["Without the coupling, neither edge is a threefold level that lies clear of the other bands, so no split-off energy is given.", "Spins at the valence edge: the band's two branches lie within 1 meV of each other. The edge lies 0.178 Å⁻¹ from the zone-boundary point k = (0.5, −0.5, 0.5), where time reversal makes them meet, and 2.1 meV higher than the band there. That is more than the splitting, so the edge has been moved by something else, and no linear coefficient describes it.", "Spins at the conduction edge: the band's two branches lie within 1 meV of each other. Near the zone-boundary point k = (0.5, 0, −0.5) they have no splitting that is linear in k, or one with a coefficient under 0.05 eV Å.", "The remaining notes are on the crystal's structure and ground state.", "Its volume ends 7% smaller than in the measured structure from which it began. The calculation leaves out thermal and zero-point expansion."]}, "run_times": {"this_property": ["r²SCAN single point, 2 runs (61 atoms): 12 s (24 k-points) and 35 s (96 k-points) on 16 vCPUs (AMD EPYC).", "r²SCAN single point with band energies, 2 runs (61 atoms, 24 k-points): 34 s (bands at 62 k-points) and 57 s (bands at 114 k-points) on 16 vCPUs (AMD EPYC).", "r²SCAN+SOC single point with band energies (61 atoms, 24 k-points, with a search for the band edges over many further k-points): 2.1 min on 16 vCPUs (AMD EPYC).", "Together these used 71 vCPU-minutes."]}}